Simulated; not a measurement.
{"material": "amorphous SiO₂/largely crystalline HfO₂ with an oxide layer of 50% Pm and 50% Sm, at 10.9×10¹⁴ cations/cm²", "family": "thinner and thicker dipole layers between amorphous silica and largely crystalline hafnia", "design": {"dopant": "Pm", "codopant": "Sm", "share": 50, "cations": 12}, "added_cations_1e14_per_cm2": {"Pm": 5.44, "Sm": 5.44}, "method": "Learned potentials made this structure. NEP89 quenched the two films, and PET-MAD relaxed them, and then, with every mass set to 25 u, melted the middle of the stack at 5000 K, held it at 3200 K for 4.5 ps, cooled it to 1400 K in 9 ps and then to 100 K, and relaxed it. r²SCAN in our DFT code at 500 eV (PAW, Γ point, dipole correction) then relaxed it for up to 12 steps, towards 0.12 eV/Å. Atoms tagged 0 stayed where the potentials put them, and those tagged 2 moved as one body. The undoped stacks' and crystalline oxides' values were calculated beforehand in our DFT code, with the same PAW files. A threshold shift is the vacuum step of a blank, which is the same stack with a layer of HfO₂, less this stack's. The learned potential is poor for open 4f shells, so it melted La in place of Pm, and only the DFT relaxation tells the two apart. There Pm is trivalent, with its 4f electrons held in the core, so their levels are left out of the gap. The learned potential is poor for open 4f shells, so it melted Y in place of Sm, and only the DFT relaxation tells the two apart. There Sm is trivalent, with its 4f electrons held in the core, so their levels are left out of the gap. The blank's layer has as many cations as this one. What HSE06 adds to the blank is taken from a blank with eight. No cell was tested for whether bonds still join the silica to the hafnia.", "check_against_measurements": "At this dose the method failed its check. With La, Al and Y, mean shifts from the blank were 0.37 V off, where predicting no shift gives 0.29, though the three came out in the measured order. From the stack with no layer, which wasn't the check's zero, they were 0.20 V off. The measured values were interpolated or scaled from other doses, and the other elements and quantities are unchecked at this one. No measured shift was compared for Pm. No measured shift was compared for Sm.", "limits": "There is no silicon channel, gate metal or fixed charge, and the layer was put at the interface by hand. The potentials have no explicit long-range electrostatics. PET-MAD's energies favour large dipoles more than r²SCAN's do, so it probably exaggerates differences between layers. The slab's free faces can set its gap. The melt's height is fixed by an assumed volume for each oxide, which the added thickness mostly repeats.", "note": "This is one small glass. Its step scatters from glass to glass by 0.6 to 1.2 V, depending on the layer, so only the mean of many is a prediction. A state's shares are as our DFT code divides it among the atoms, and another division would give other shares.", "caution": "Some of these results are doubtful; see the notes after them.", "zero_of_the_shifts": "The blank only adds HfO₂ to HfO₂, which should shift nothing, yet its vacuum step lies 0.41 ± 0.05 V from that of the stack with no layer, for an unknown cause. So the zero of these shifts is unsure by about that much, and those from the blank were mostly more negative than the measured ones.", "threshold_shift_of_all_cells_V": {"mean": -0.766, "standard_error": 0.071, "cells": 128, "mean_from_the_stack_with_no_layer": -0.356}, "r2SCAN": {"vacuum_step_hafnia_less_silica_eV": -0.658, "slab_gap_eV": 3.899, "highest_filled_state_shares": {"O": 0.95, "Si": 0.0, "Hf": 0.04, "Sm": 0.0, "Pm": 0.0}, "lowest_empty_state_shares": {"O": 0.46, "Si": 0.0, "Hf": 0.44, "Sm": 0.03, "Pm": 0.06}, "threshold_shift_V": -1.069, "largest_force_left_eV_per_angstrom": 0.09, "dopants": {"Pm": {"effective_coordination_number": 5.34, "oxygen_bond_angstrom": 2.367, "share_of_its_oxygens_on_Si": 0.54, "share_of_its_oxygens_on_Hf": 0.5}, "Sm": {"effective_coordination_number": 5.46, "oxygen_bond_angstrom": 2.326, "share_of_its_oxygens_on_Si": 0.48, "share_of_its_oxygens_on_Hf": 0.48}}, "Si_O_Si_bridges": 38, "oxygens_on_one_Si": 20, "O_O_bonds": 0}, "structure_from_the_learned_potentials": {"cell_angstrom": [10.5, 10.5, 31.0], "elements": "O O O Si O Si Si Si Si O O O Si O O Si O O Si O Si O O Si O Si O Si O Si O O O O O Si O O Si O Si O O O O O O Si O O O O O O O Si O Si Si Si Si O Si O O O O O Si O O O O Hf O Hf Hf O O O O O O O O O Hf Hf O O O Hf O Hf O O O O Hf O Hf O O O Hf O Hf Hf O O O O Hf Hf Hf O Hf Hf O Hf O O O Hf Hf Hf O O O Hf O Hf O O O O O O O O Hf O O O Sm Pm O Pm Sm O O O Pm O O O O O O Sm Pm Sm Pm O O O Sm O O Pm O Sm O O", "tags": "101001111001011111000011000010001111110101010010000100011110101101010100221221221222211121211122222122112111212212211112111122121221112121111222111111111111111111111111111111", "positions_angstrom": [[2.998, 5.312, 10.158], [8.64, 5.703, 7.656], [2.235, 9.82, 9.324], [5.654, 4.928, 6.846], [6.681, 10.021, 8.956], [6.1, 1.015, 9.251], [2.177, 3.072, 16.441], [2.178, 3.595, 13.294], [1.703, 4.859, 9.364], [6.353, 4.644, 8.293], [8.553, 8.902, 7.538], [2.822, 4.352, 17.229], [1.719, 0.686, 8.637], [9.67, 2.018, 11.064], [8.648, 7.828, 12.351], [0.247, 8.166, 15.646], [3.596, 9.458, 12.552], [0.327, 7.164, 16.969], [2.967, 1.622, 6.068], [2.766, 3.223, 5.757], [8.082, 9.222, 9.035], [2.188, 3.916, 8.126], [7.787, 7.843, 9.828], [0.653, 2.548, 10.959], [8.873, 7.211, 5.509], [7.969, 4.474, 8.503], [9.904, 9.843, 5.497], [2.728, 4.519, 6.711], [1.561, 1.624, 9.97], [0.227, 0.651, 6.038], [0.451, 7.987, 6.879], [4.494, 1.259, 5.575], [6.873, 3.559, 12.113], [9.084, 10.185, 9.886], [8.36, 4.502, 10.046], [2.55, 8.233, 9.606], [0.709, 4.064, 10.397], [6.948, 6.033, 11.504], [8.563, 2.838, 6.115], [2.987, 6.327, 15.039], [8.208, 5.837, 6.086], [4.876, 1.17, 10.278], [2.876, 1.287, 7.662], [7.956, 0.386, 12.21], [8.455, 3.114, 7.729], [5.592, 3.574, 5.981], [3.585, 3.436, 12.501], [9.53, 8.482, 6.325], [0.432, 0.506, 7.654], [6.58, 5.996, 6.038], [1.726, 0.815, 5.376], [0.515, 3.12, 16.511], [4.114, 5.325, 6.972], [0.811, 6.047, 8.665], [7.326, 1.817, 5.7], [7.404, 7.61, 11.375], [1.464, 7.701, 10.687], [4.42, 8.285, 11.856], [4.329, 6.607, 14.26], [1.43, 6.865, 7.413], [8.5, 0.922, 10.818], [1.761, 5.754, 6.262], [7.942, 4.647, 11.635], [1.381, 2.356, 12.427], [8.563, 4.352, 5.43], [1.278, 4.911, 13.243], [5.712, 1.647, 7.814], [4.054, 8.118, 10.286], [5.797, 2.002, 6.243], [1.684, 8.88, 15.572], [2.737, 7.598, 8.043], [9.898, 2.016, 5.734], [8.319, 3.074, 23.811], [9.793, 10.074, 25.195], [7.183, 7.947, 17.606], [9.794, 3.074, 25.195], [1.955, 8.323, 24.092], [4.158, 5.885, 21.014], [0.588, 4.822, 25.563], [3.068, 6.573, 23.808], [3.795, 9.108, 17.462], [5.789, 6.575, 23.614], [8.647, 1.325, 25.624], [3.396, 4.824, 25.622], [8.317, 6.577, 23.811], [7.119, 1.418, 21.954], [7.725, 5.925, 18.119], [8.038, 9.964, 17.21], [0.588, 8.324, 25.566], [1.829, 6.819, 19.411], [5.788, 10.074, 23.614], [5.326, 8.316, 18.387], [7.413, 5.074, 21.95], [2.388, 6.667, 21.264], [0.542, 3.073, 23.607], [5.836, 1.323, 25.57], [3.07, 3.074, 23.807], [8.648, 8.326, 25.624], [4.542, 3.072, 25.198], [1.35, 10.002, 19.662], [7.206, 1.325, 24.099], [3.395, 1.324, 25.621], [5.488, 8.421, 20.361], [9.815, 4.378, 21.315], [7.207, 4.825, 24.097], [6.899, 10.018, 15.44], [5.972, 6.604, 21.366], [0.648, 10.17, 21.494], [0.539, 10.072, 23.608], [4.784, 2.316, 18.983], [0.54, 6.574, 23.609], [8.649, 4.826, 25.623], [9.682, 2.759, 18.057], [7.204, 8.325, 24.101], [1.958, 4.822, 24.092], [1.89, 1.285, 21.867], [1.075, 3.134, 21.291], [6.455, 4.312, 15.608], [7.955, 2.674, 19.432], [4.539, 10.073, 25.198], [8.976, 9.707, 18.968], [9.764, 1.405, 21.46], [1.731, 4.956, 22.011], [9.163, 6.436, 21.644], [1.956, 1.324, 24.091], [9.793, 6.574, 25.195], [6.411, 5.826, 19.627], [5.837, 4.823, 25.568], [0.568, 2.373, 19.367], [4.54, 6.572, 25.198], [5.792, 3.073, 23.613], [6.417, 2.107, 17.977], [8.99, 6.58, 19.652], [6.38, 0.007, 18.38], [3.395, 8.324, 25.62], [2.046, 8.488, 21.998], [0.588, 1.325, 25.563], [4.515, 6.56, 17.997], [7.514, 7.875, 21.933], [5.074, 7.958, 14.783], [8.363, 2.869, 21.396], [3.067, 10.074, 23.808], [8.316, 10.075, 23.811], [5.836, 8.324, 25.573], [4.283, 4.528, 19.053], [6.927, 1.478, 13.904], [2.715, 3.352, 20.16], [3.803, 10.084, 15.318], [0.049, 8.171, 19.05], [9.432, 9.102, 15.936], [6.084, 8.415, 11.953], [7.393, 1.735, 9.933], [9.856, 4.854, 15.154], [10.332, 7.209, 14.379], [6.405, 4.294, 17.651], [9.195, 4.613, 17.669], [5.361, 5.337, 14.272], [8.038, 3.505, 14.814], [2.409, 3.086, 14.81], [3.58, 1.082, 11.912], [7.487, 8.007, 14.558], [2.69, 1.356, 19.17], [4.855, 4.784, 11.237], [10.039, 8.332, 21.291], [8.426, 1.454, 17.133], [9.199, 5.054, 12.534], [0.252, 6.67, 12.218], [5.866, 2.381, 16.063], [2.676, 1.627, 16.996], [7.453, 9.972, 20.785], [4.707, 1.048, 13.719], [2.619, 6.92, 17.053], [7.716, 5.957, 15.921], [4.11, 6.824, 12.599]]}, "structure_after_r2SCAN": {"cell_angstrom": [10.5, 10.5, 31.0], "elements": "O O O Si O Si Si Si Si O O O Si O O Si O O Si O Si O O Si O Si O Si O Si O O O O O Si O O Si O Si O O O O O O Si O O O O O O O Si O Si Si Si Si O Si O O O O O Si O O O O Hf O Hf Hf O O O O O O O O O Hf Hf O O O Hf O Hf O O O O Hf O Hf O O O Hf O Hf Hf O O O O Hf Hf Hf O Hf Hf O Hf O O O Hf Hf Hf O O O Hf O Hf O O O O O O O O Hf O O O Sm Pm O Pm Sm O O O Pm O O O O O O Sm Pm Sm Pm O O O Sm O O Pm O Sm O O", "tags": "101001111001011111000011000010001111110101010010000100011110101101010100221221221222211121211122222122112111212212211112111122121221112121111222111111111111111111111111111111", "positions_angstrom": [[3.115, 5.389, 10.048], [8.64, 5.703, 7.656], [2.243, 9.847, 9.321], [5.654, 4.928, 6.846], [6.681, 10.021, 8.956], [6.114, 1.01, 9.237], [2.447, 3.226, 16.247], [2.204, 3.649, 13.206], [1.78, 4.901, 9.356], [6.353, 4.644, 8.293], [8.553, 8.902, 7.538], [3.167, 4.489, 17.006], [1.719, 0.686, 8.637], [9.677, 2.088, 10.953], [8.635, 7.849, 12.34], [0.48, 8.221, 15.478], [3.671, 9.415, 12.552], [0.611, 7.146, 16.714], [2.967, 1.622, 6.068], [2.766, 3.223, 5.757], [8.082, 9.222, 9.035], [2.188, 3.916, 8.126], [7.86, 7.817, 9.796], [0.664, 2.598, 10.935], [8.873, 7.211, 5.509], [7.969, 4.474, 8.503], [9.904, 9.843, 5.497], [2.728, 4.519, 6.711], [1.563, 1.66, 9.949], [0.227, 0.651, 6.038], [0.451, 7.987, 6.879], [4.494, 1.259, 5.575], [6.841, 3.57, 12.058], [9.083, 10.188, 9.889], [8.387, 4.504, 10.034], [2.616, 8.274, 9.554], [0.811, 4.137, 10.441], [6.95, 6.052, 11.448], [8.563, 2.838, 6.115], [3.181, 6.433, 14.744], [8.208, 5.837, 6.086], [4.865, 1.145, 10.214], [2.876, 1.287, 7.662], [8.063, 0.464, 12.238], [8.455, 3.114, 7.729], [5.592, 3.574, 5.981], [3.508, 3.52, 12.253], [9.53, 8.482, 6.325], [0.432, 0.506, 7.654], [6.58, 5.996, 6.038], [1.726, 0.815, 5.376], [0.786, 3.4, 16.263], [4.114, 5.325, 6.972], [0.811, 6.047, 8.665], [7.326, 1.817, 5.7], [7.422, 7.622, 11.334], [1.57, 7.738, 10.641], [4.521, 8.349, 11.722], [4.565, 6.649, 14.038], [1.43, 6.865, 7.413], [8.525, 0.951, 10.804], [1.761, 5.754, 6.262], [7.929, 4.654, 11.61], [1.328, 2.403, 12.432], [8.563, 4.352, 5.43], [1.256, 4.931, 13.295], [5.712, 1.647, 7.814], [4.138, 8.253, 10.161], [5.797, 2.002, 6.243], [1.894, 8.95, 15.29], [2.737, 7.598, 8.043], [9.898, 2.016, 5.734], [8.819, 3.304, 23.554], [10.293, 10.302, 24.938], [7.502, 8.132, 17.34], [10.295, 3.303, 24.939], [2.456, 8.552, 23.835], [4.492, 6.228, 20.836], [1.089, 5.051, 25.306], [3.569, 6.802, 23.551], [4.087, 9.266, 17.183], [6.29, 6.804, 23.357], [9.148, 1.554, 25.367], [3.896, 5.053, 25.365], [8.817, 6.806, 23.555], [7.554, 1.628, 21.704], [7.946, 6.098, 17.898], [8.342, 10.167, 17.091], [1.088, 8.553, 25.309], [2.199, 6.993, 19.173], [6.289, 10.303, 23.358], [5.644, 8.557, 18.107], [7.815, 5.272, 21.723], [2.675, 6.93, 21.054], [1.042, 3.302, 23.351], [6.337, 1.552, 25.314], [3.571, 3.303, 23.55], [9.148, 8.555, 25.367], [5.043, 3.302, 24.941], [1.595, 10.187, 19.427], [7.706, 1.554, 23.842], [3.895, 1.554, 25.364], [5.834, 8.604, 20.088], [10.214, 4.621, 21.06], [7.708, 5.054, 23.841], [7.204, 10.188, 15.318], [6.348, 6.833, 21.156], [0.973, 10.404, 21.268], [1.04, 10.302, 23.352], [5.195, 2.459, 18.894], [1.04, 6.803, 23.352], [9.149, 5.055, 25.366], [10.003, 2.99, 17.844], [7.704, 8.554, 23.844], [2.458, 5.051, 23.835], [2.294, 1.441, 21.587], [1.43, 3.34, 21.089], [6.636, 4.422, 15.408], [8.308, 2.925, 19.211], [5.04, 10.302, 24.942], [9.15, 9.923, 18.944], [10.21, 1.723, 21.289], [2.157, 5.152, 21.779], [9.55, 6.616, 21.355], [2.457, 1.553, 23.835], [10.293, 6.803, 24.938], [6.743, 5.901, 19.482], [6.337, 5.052, 25.311], [0.881, 2.635, 19.138], [5.04, 6.801, 24.941], [6.292, 3.302, 23.357], [6.746, 2.308, 17.797], [9.241, 6.767, 19.387], [6.65, 0.169, 18.214], [3.895, 8.553, 25.363], [2.532, 8.778, 21.751], [1.088, 1.554, 25.306], [4.996, 6.745, 17.713], [7.91, 8.149, 21.658], [5.372, 7.97, 14.568], [8.731, 3.122, 21.16], [3.568, 10.303, 23.551], [8.817, 10.304, 23.554], [6.336, 8.553, 25.316], [4.645, 4.722, 18.934], [7.007, 1.564, 13.867], [3.056, 3.528, 19.977], [3.985, 9.964, 15.005], [0.323, 8.368, 18.751], [9.754, 9.21, 15.951], [6.154, 8.541, 11.783], [7.393, 1.733, 9.926], [9.95, 4.975, 15.002], [10.35, 7.335, 14.254], [6.691, 4.429, 17.445], [9.423, 4.816, 17.401], [5.49, 5.313, 14.012], [8.198, 3.554, 14.673], [2.727, 3.15, 14.636], [3.544, 1.111, 11.859], [7.79, 8.155, 14.54], [3.061, 1.476, 19.018], [4.898, 4.851, 11.239], [10.603, 8.328, 21.068], [8.759, 1.627, 16.975], [9.184, 5.055, 12.504], [0.271, 6.69, 12.087], [6.071, 2.511, 15.919], [2.86, 1.78, 16.828], [7.534, 10.19, 20.558], [4.837, 1.073, 13.628], [2.938, 6.946, 16.856], [7.869, 6.095, 15.664], [4.292, 6.852, 12.387]]}, "notes_on_the_results": {"known_limit": "Where our DFT code holds a lanthanide's 4f shell in the core, it uses pslibrary's PAW files with an added f projector. That projector was set by agreement with VASP, so a repeat in VASP isn't wholly independent. "}, "run_times": ["melt and quench of 2 cells with the learned potential PET-MAD, 64 runs (174 atoms): 3,325 to 5,804 s each on 4 vCPUs (AMD EPYC, Intel Xeon).", "r²SCAN relaxation in our DFT code, 128 runs (174 atoms): 193 to 1,130 s each on 16 vCPUs (AMD EPYC, Intel Xeon).", "HSE06 single point in our DFT code, 4 runs (174 atoms): 570 to 1,102 s each on 16 vCPUs (AMD EPYC, Intel Xeon)."]}